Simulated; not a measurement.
{"formula": "La3Pt4Ga4", "space_group": "Immm", "property": "electric field gradients and quadrupole couplings", "method": {"name": "r²SCAN", "program": "dft", "known_error": "These runs use's own PAW data, which differ from the ground state's."}, "notes": ["The gradients are for atoms at rest. Vzz is the tensor's principal value of largest size. A coupling is the size of eQVzz/h, for the isotope's tabulated quadrupole moment Q (Stone, IAEA, INDC(NDS)-0833, 2021). A site's number counts its element's sites in the structure's order.", "Spin–orbit coupling is left out, which can move the gradients at and beside Pt. In our tests it moved some heavy elements' by next to nothing, and Bi's in Bi₂Se₃ by over half."], "caution": "Some of these results are doubtful; see the notes after them.", "values": {"sites": {"La1": {"Vzz_1e21_V_per_m2": 2.84, "asymmetry": 0.86, "isotope": "139La", "quadrupole_coupling_size_MHz": 14.1, "highest_NQR_line_MHz": 2.79}, "La2": {"Vzz_1e21_V_per_m2": -11.8, "asymmetry": 0.22, "isotope": "139La", "quadrupole_coupling_size_MHz": 58.7, "highest_NQR_line_MHz": 12.5}, "Pt1": {"Vzz_1e21_V_per_m2": -42.1, "asymmetry": 0.62, "Vzz_axis": "along c"}, "Pt2": {"Vzz_1e21_V_per_m2": 25.4, "asymmetry": 0.36, "Vzz_axis": "along c"}, "Ga": {"Vzz_1e21_V_per_m2": 5.55, "asymmetry": 0.49, "isotope": "69Ga", "quadrupole_coupling_size_MHz": 22.9, "highest_NQR_line_MHz": 11.9}}}, "structure": {"cell": {"a": 4.233, "b": 7.364, "c": 14.448}, "sites": [["La", "2a", 0, 0, 0], ["La", "4j", 0.5, 0, 0.3752], ["Pt", "4h", 0, 0.2082, 0.5], ["Pt", "4i", 0, 0, 0.2157], ["Ga", "8l", 0, 0.3065, 0.3251]], "relaxed_in": "r²SCAN", "starting_structure": "a guess, made by putting other elements into another crystal's structure, and relaxing or resizing it with learned potentials"}, "ground_state": {"method": "r²SCAN", "program": "dft", "energy_above_hull_meV_per_atom": 0, "magnetic_order": "none"}, "notes_on_the_results": {"notes": ["By Löwdin's projections in the DFT code, Pt1's d orbitals hold 9.01 electrons, and dxy + dx²−y² − (dxz + dyz)/2 − dz² is +0.06, with z along the axis of Vzz; Pt2's d orbitals hold 8.96 electrons, and dxy + dx²−y² − (dxz + dyz)/2 − dz² is −0.07, with z along the axis of Vzz. These counts move charge from anions to cations, so they compare only between sites with like neighbours, and to about 0.03 electron. A positive imbalance makes Vzz more positive, but uneven p orbitals, which aren't counted, often outweigh it.", "The gradient at Pt1 and Pt2 is what is left of large parts that cancel.", "At La1, La2 and Ga, a coarser mesh of k-points may change the gradient by up to a quarter, or by 0.04 × 10²¹ V/m² where it is small.", "We haven't compared a gradient at Pt1 and Pt2 with measurement, so the known error doesn't cover it.", "Where the asymmetry is near 1, Vzz's sign and axis say little."]}, "run_times": {"this_property": ["r²SCAN single point with electric field gradients (11 atoms, 960 k-points): 2.1 min on 4 vCPUs (Intel Xeon).", "r²SCAN single point with electric field gradients on a coarser k-mesh as a check (11 atoms, 432 k-points): 72 s on 4 vCPUs (Intel Xeon).", "r²SCAN single point (11 atoms, 432 k-points): 48 s on 4 vCPUs (AMD EPYC).", "Together these used 16 vCPU-minutes."]}}